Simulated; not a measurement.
{"formula": "CaCu3Mn2Ru2O12", "space_group": "C2/m", "property": "relaxed structure and formation energy", "method": {"name": "r²SCAN+U (U = 1.7 eV on Mn)", "program": "dft", "known_error": "On oxides and halides with a U in our tests, it missed measured formation enthalpies by 0.03 eV per atom and volumes by 1% on average. Its competing phases and elements may have used any of our builds. Put on one zero, their energies agreed within 0.13 meV per atom in nine of ten, but about one magnetic run in fifty ended in another state."}, "notes": ["A learned potential took the relaxation's first steps, and DFT finished it. No distortion of lower symmetry was looked for, except any that an order of spins or orbitals brings, so the crystal may be unstable against one.", "The hull is built from a list of measured and predicted phases of these elements, in the same method. Most of those were relaxed by a learned potential and then loosely by DFT, which in a few left the potential's cell as it was.", "The energies of the metals with a U, and of O₂, F₂ and Cl₂, each have a shift that is fitted to measured formation enthalpies.", "The states at the Fermi level are averaged over about 0.1 eV.", "A label such as Cu1 counts that element's sites, in the structure's order.", "Our list of phases has no other structure of this formula, so none was compared.", "r²SCAN binds monovalent Cu in oxides too weakly against divalent Cu and the metal, by about 0.1 eV for each Cu atom in our test against measurement. So it makes Cu₂O unstable against CuO and Cu, though the real one is stable.", "The calculation leaves out spin–orbit coupling, which is strong on Ru, and can change or remove the moments, and with them the order and any gap.", "r²SCAN+U can choose the wrong magnetic order, or give one to a crystal that really has none."], "caution": "Some of these results are doubtful; see the notes after them.", "structure": {"cell": {"a": 10.435, "b": 7.321, "c": 7.321, "beta": 133.94}, "sites": [["Ca", "2a", 0, 0, 0], ["Cu", "2b", 0, 0.5, 0], ["Cu", "2c", 0, 0, 0.5], ["Cu", "2d", 0, 0.5, 0.5], ["Mn", "4f", 0.25, 0.25, 0.5], ["Ru", "4e", 0.25, 0.25, 0], ["O", "4i", 0.1763, 0, 0.4833], ["O", "4i", 0.1683, 0, 0.8657], ["O", "8j", 0.0091, 0.309, 0.8349], ["O", "8j", 0.1938, 0.325, 0.6947]], "relaxed_in": "r²SCAN+U (U = 1.7 eV on Mn)", "before_relaxation": {"source": "a calculated one from the Materials Project", "space_group": "C2/m", "cell": {"a": 10.615, "b": 7.411, "c": 7.522, "beta": 134.77}, "sites": [["Ca", "2a", 0, 0, 0], ["Cu", "2b", 0, 0.5, 0], ["Cu", "2c", 0, 0, 0.5], ["Cu", "2d", 0, 0.5, 0.5], ["Mn", "4f", 0.25, 0.25, 0.5], ["Ru", "4e", 0.25, 0.25, 0], ["O", "4i", 0.1714, 0, 0.4797], ["O", "4i", 0.171, 0, 0.8622], ["O", "8j", 0.0059, 0.3081, 0.8366], ["O", "8j", 0.1912, 0.3298, 0.6987]]}}, "values": {"formation_energy_eV_per_atom": -1.558, "energy_above_hull_meV_per_atom": 12, "band_gap_eV": 0.0, "states_at_fermi_level_per_eV_per_atom": 0.09, "unenhanced_sommerfeld_coefficient_mJ_per_K2_per_mol_of_atoms": 0.21, "density_g_per_cm3": 6.06, "volume_Å3_per_atom": 10.07, "magnetic_order": "ferrimagnetic", "kind_of_order_is_decided_in_this_method": false, "net_moment_μB_per_formula_unit": 5.0, "dimensions_of_bonding": 3, "is_polar": false, "nearest_neighbours_Å": {"Cu–O": 1.89, "Ru–O": 1.94, "Mn–O": 1.96, "Ca–O": 2.54}, "neighbours": {"Ca": "12 O at 2.54 to 2.63 Å [CaO₁₂ icosahedron]", "Cu1": "4 O at 1.89 Å [CuO₄ square, angles 85 to 95°]", "Cu2 and Cu3": "8 O (4 at 1.93 to 1.94 and 4 at 2.77 to 2.79 Å) [CuO₄ square, angles 83 to 97°; 4 more O at 3.29 to 3.35 Å]", "Mn": "6 O (4 at 1.96 and 2 at 2.08 Å) [MnO₆ octahedron]", "Ru": "6 O (2 at 1.94, 2 at 1.95 and 2 at 1.97 Å) [RuO₆ octahedron]", "O1": "1 Cu at 1.93 Å, 2 Mn at 1.96 Å and 1 Ca at 2.62 Å", "O2": "1 Cu at 1.93 Å, 2 Ru at 1.97 Å and 1 Ca at 2.54 Å", "O3 and O4": "2 Cu (1 at 1.89 to 1.94 and 1 at 2.77 to 2.79 Å), 1 Ru at 1.94 to 1.95 Å, 1 Mn at 1.96 to 2.08 Å and 1 Ca at 2.60 to 2.63 Å"}, "shortest_distances_of_other_pairs_Å": {"Ca–Ru": 3.19, "Cu–Mn": 3.19, "Cu–Ru": 3.19, "Ca–Mn": 3.21, "Ca–Cu": 3.66, "Cu–Cu": 3.66, "Mn–Mn": 3.66, "Ru–Ru": 3.66, "Mn–Ru": 3.66}, "lowest_mixture_of_other_formulas": [{"formula": "Ca2Mn3O8", "space_group": "C2/m", "share_of_atoms": 0.325, "formation_energy_eV_per_atom": -2.432, "structure_is_from": "the Materials Project"}, {"formula": "CuO", "space_group": "C2/c", "share_of_atoms": 0.3, "formation_energy_eV_per_atom": -0.845, "structure_is_from": "the Materials Project"}, {"formula": "RuO2", "space_group": "P4_2/mnm", "share_of_atoms": 0.263, "formation_energy_eV_per_atom": -1.292, "structure_is_from": "the Materials Project"}, {"formula": "Mn2RuO6", "space_group": "P4_2/mnm", "share_of_atoms": 0.113, "formation_energy_eV_per_atom": -1.667, "structure_is_from": "our own calculations"}], "energy_above_that_mixture_meV_per_atom": 12}, "notes_on_the_results": {"notes": ["Through its 12 O, Ca shares faces with 4 Mn and 4 Ru, edges with 6 Cu, and corners with 8 Cu. Through its 4 O, Cu1 shares edges with 2 Ca and 2 Cu, and corners with 4 Mn and 4 Ru. Through its 8 O, Cu2 shares edges with 2 Ca, 2 Cu, 4 Mn and 4 Ru, and corners with 4 Ca. Through its 8 O, Cu3 shares edges with 2 Ca, 4 Cu, 4 Mn and 4 Ru, and corners with 4 Ca. Through its 6 O, Mn shares faces with 2 Ca, edges with 4 Cu, and corners with 2 Cu, 2 Mn (Mn–O–Mn 139°) and 4 Ru. Through its 6 O, Ru shares faces with 2 Ca, edges with 4 Cu, and corners with 2 Cu, 4 Mn and 2 Ru (Ru–O–Ru 137°).", "The formation energy is relative to fcc Ca, fcc Cu, Mn's fitted energy, hcp Ru and O₂'s fitted energy.", "Occupations of the d shells' natural orbitals, out of 1 for each spin, with U = 1.7 eV on Mn: Mn, majority 0.99 × 3, 0.87, 0.52 and minority 0.23, 0.18, 0.10, 0.07 × 2.", "The electrons with a U may settle in several states, and this is the lowest that a search found in this cell.", "It has no gap, as the valence and conduction bands overlap, by at least 0.43 eV.", "The crystal comes out as a metal with its U, which suits insulators: a U favours moments, and an order of charges or orbitals that would open a gap can be missed."]}, "run_times": {"relaxation_and_ground_state": ["r²SCAN+U single point (20 atoms, 45 k-points, spin-polarised): 71 s on 4 vCPUs (Intel Xeon).", "r²SCAN+U single point, 16 runs (spin-polarised, light settings): from 18 s (20 atoms, 144 k-points) to 2.2 min (40 atoms, 72 k-points) on 16 vCPUs, summing to 17 min.", "r²SCAN+U search for the lowest filling of the orbitals, 2 runs (20 atoms, 16 k-points, spin-polarised, light settings): 34 to 40 s each on 4 vCPUs (Intel Xeon).", "r²SCAN+U single point, 3 runs (20 atoms, spin-polarised): from 19 s (3×3×3 k-mesh, light settings) to 32 s (45 k-points) on 4 vCPUs (Intel Xeon), summing to 74 s.", "r²SCAN+U single point, 32 runs (spin-polarised): from 11 s (20 atoms, 144 k-points, light settings) to 83 s (40 atoms, 72 k-points, light settings) on 16 vCPUs, summing to 15 min.", "r²SCAN+U relaxation, 3 runs (spin-polarised): from 38 s (20 atoms, 192 k-points, 8 steps) to 76 s (40 atoms, 100 k-points, 7 steps) on 16 vCPUs (AMD EPYC), summing to 2.7 min.", "r²SCAN+U single point with band energies, 4 runs (20 atoms, 500 k-points, spin-polarised): from 33 s (bands at 60 k-points) to 73 s (bands at 326 k-points) on 16 vCPUs (AMD EPYC), summing to 3.0 min.", "Together these used 10 vCPU-hours."]}}